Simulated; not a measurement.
{"formula": "Pt9Sn2Bi", "space_group": "P4/mmm", "property": "orbital make-up of the electronic states", "method": {"name": "r²SCAN, with Löwdin's projections of the states", "program": "our DFT code", "known_error": "In our tests on 61 crystals, our DFT code and VASP agreed within 0.05 eV on a centre and 1 point on a share nine times in ten, but another choice of orbitals often changes a share by 10 to 60% of itself, and typically moves a centre by 0.1 eV, or by 0.3 for an early metal's d and 0.7 for a metal's p."}, "notes": ["Our DFT code projects the states on free atoms' orbitals, made orthogonal by Löwdin's method, and our own script averages over energy, so counts and shares are approximate.", "A shell's centre is the mean energy of the middle 80% of its filled states, over all its element's atoms, and its marks are the means around their 10% and 90% points. Its count includes its share of the bonds, so a formally empty shell has one too.", "Energies are from the Fermi level, and states are counted down to −12 eV, or −17 for Sn 5s, Sn 5p, Bi 6s and Bi 6p. A shell may have gaps between its marks, so its centre is a mean and needn't be a level. Weight in a distant band can pull a mark far out, and the centre too.", "Densities of states are of both spins, and are converged to about 5%, except beside narrow peaks and in dips. Those at the Fermi level are averaged over about 0.1 eV, so beside a steep edge they take in its tail.", "The rest of the states lies in shells that aren't named, such as most elements' outer s, or in no orbital, as between the atoms. Most metals' empty p shells aren't projected on, so their neighbours' counts and shares take in part of that weight.", "These states are calculated without spin–orbit coupling, which would split Bi 6p, Pt 5d and Sn 5p."], "values": {"filled_shells": {"Pt 5d": {"electrons_per_atom": 9.1, "centre_eV": -3.58, "lower_mark_eV": -6.0, "upper_mark_eV": -1.4}, "Sn 5s": {"electrons_per_atom": 1.4, "centre_eV": -8.64, "lower_mark_eV": -10.9, "upper_mark_eV": -1.6}, "Sn 5p": {"electrons_per_atom": 2.5, "centre_eV": -5.71, "lower_mark_eV": -8.0, "upper_mark_eV": -2.7}, "Bi 6s": {"electrons_per_atom": 1.8, "centre_eV": -11.71, "lower_mark_eV": -13.5, "upper_mark_eV": -2.6}, "Bi 6p": {"electrons_per_atom": 2.9, "centre_eV": -5.75, "lower_mark_eV": -7.8, "upper_mark_eV": -2.3}}, "states_at_the_fermi_level_per_eV_per_atom": 0.3, "mean_states_per_eV_per_atom_in_ranges_from_the_fermi_level": {"−1.5 to 0 eV": 0.5, "−0.3 to 0 eV": 0.34, "0 to 0.3 eV": 0.49, "0 to 1.5 eV": 0.5}, "shares_at_the_fermi_level_percent": {"Pt 5d": 65, "Bi 6p": 12, "Sn 5p": 10, "Bi 6s": 3, "Sn 5s": 1, "the rest": 9}, "states_at_the_fermi_level_per_eV_per_atom_of_its_element": {"Pt 5d": 0.26, "Sn 5s": 0.017, "Sn 5p": 0.18, "Bi 6s": 0.1, "Bi 6p": 0.43}}, "structure": {"cell": {"a": 4.068, "c": 12.156}, "sites": [["Pt", "1a", 0, 0, 0], ["Pt", "2e", 0, 0.5, 0.5], ["Pt", "2g", 0, 0, 0.3361], ["Pt", "4i", 0, 0.5, 0.1756], ["Sn", "2h", 0.5, 0.5, 0.3377], ["Bi", "1c", 0.5, 0.5, 0]], "relaxed_in": "r²SCAN", "starting_structure": "a calculated one from the Alexandria database"}, "ground_state": {"method": "r²SCAN", "program": "our DFT code", "energy_above_hull_meV_per_atom": 66, "magnetic_order": "none"}, "notes_on_the_results": {"notes": ["Within 1.5 eV of the Fermi level the density of states, per eV and atom and averaged over about 0.1 eV, is highest (1.05) at the lower end of that range. Within 1.5 eV of the Fermi level it is lowest (0.28) at the upper end of that range.", "The remaining notes are on the crystal's structure and ground state.", "Spin–orbit coupling takes the ground state's density of states at the Fermi level from 0.30 to 0.37 per eV per atom."]}, "run_times": {"this_property": ["Our DFT code, r²SCAN single point with density of states (12 atoms, 243 k-points, 1,536-point k-mesh for the density of states): 17 s on 16 vCPUs (AMD EPYC)."]}}